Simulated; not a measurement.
{"formula": "Ni2S", "space_group": "Cmc2_1", "property": "relaxed structure and formation energy", "method": {"name": "r²SCAN", "program": "dft", "known_error": "On compounds other than oxides and halides in our tests, it missed measured formation enthalpies by 0.06 eV per atom and volumes by 1.6% on average. Its competing phases and elements may have used any of our builds. Put on one zero, their energies agreed within 0.13 meV per atom in nine of ten, but about one magnetic run in fifty ended in another state."}, "notes": ["A learned potential took the relaxation's first steps, and DFT finished it. No distortion of lower symmetry was looked for, except any that an order of spins or orbitals brings, so the crystal may be unstable against one.", "The hull is built from a list of measured and predicted phases of these elements, in the same method. Most of those were relaxed by a learned potential and then loosely by DFT, which in a few left the potential's cell as it was.", "In our tests the cohesive energies of 22 transition metals missed by 0.4 eV per atom on average, and a compound carries its elements' errors in proportion.", "The states at the Fermi level are averaged over about 0.1 eV.", "A label such as Ni1 counts that element's sites, in the structure's order.", "The formation energy is relative to ferromagnetic fcc Ni and orthorhombic S₈.", "Our list of phases has no other structure of this formula, so none was compared."], "values": {"formation_energy_eV_per_atom": -0.289, "energy_above_hull_meV_per_atom": 71, "cohesive_energy_eV_per_atom": 4.38, "band_gap_eV": 0.0, "states_at_fermi_level_per_eV_per_atom": 0.56, "unenhanced_sommerfeld_coefficient_mJ_per_K2_per_mol_of_atoms": 1.31, "density_g_per_cm3": 6.4, "volume_Å3_per_atom": 12.92, "magnetic_order": "none", "dimensions_of_bonding": 3, "is_polar": true, "nearest_neighbours_Å": {"Ni–S": 2.13}, "neighbours": {"Ni1": "3 S (1 at 2.13, 1 at 2.16 and 1 at 2.18 Å) and 5 Ni (2 at 2.51, 1 at 2.67 and 2 at 2.71 Å) [distorted NiS₃ trigonal plane]", "Ni2": "3 S (2 at 2.16 and 1 at 2.17 Å) and 7 Ni (1 at 2.67, 4 at 2.70 and 2 at 2.71 Å) [distorted NiS₃ trigonal plane]", "S": "6 Ni at 2.13 to 2.18 Å"}, "lowest_mixture_of_other_formulas": [{"formula": "Ni3S2", "space_group": "R32", "share_of_atoms": 0.833, "formation_energy_eV_per_atom": -0.432, "structure_is_from": "the Materials Project"}, {"formula": "Ni", "share_of_atoms": 0.167}], "energy_above_that_mixture_meV_per_atom": 71}, "structure": {"cell": {"a": 3.279, "b": 11.65, "c": 4.057}, "sites": [["Ni", "4a", 0, 0.0638, 0], ["Ni", "4a", 0, 0.2803, 0.2151], ["S", "4a", 0, 0.1235, 0.5032]], "relaxed_in": "r²SCAN", "before_relaxation": {"source": "a calculated one from the Alexandria database", "space_group": "Cmc2_1", "cell": {"a": 3.289, "b": 11.781, "c": 4.092}, "sites": [["Ni", "4a", 0, 0.0636, 0], ["Ni", "4a", 0, 0.2799, 0.2147], ["S", "4a", 0, 0.1234, 0.5026]]}}, "notes_on_the_results": {"notes": ["Through its 3 S, Ni1 shares edges with 2 Ni, and corners with 11 Ni (Ni–S–Ni 76 to 147°). Through its 3 S, Ni2 shares corners with 15 Ni (Ni–S–Ni 76 to 147°).", "The relaxed crystal is itself among the listed phases, one from Alexandria.", "No lower state came from starting with parallel or opposed spins."]}, "run_times": {"relaxation_and_ground_state": ["The learned potential PET-OMat, first guess at the structure, which DFT may not use (6 atoms): 10 s on 4 vCPUs (Intel Xeon).", "r²SCAN single point, 10 runs: from 5 s (6 atoms, 450 k-points, light settings) to 40 s (12 atoms, 240 k-points, spin-polarised, light settings) on 4 vCPUs (AMD EPYC), summing to 2.3 min.", "r²SCAN single point, 3 runs (12 atoms, spin-polarised, light settings): from 8 s (225 k-points) to 33 s (270 k-points) on 16 vCPUs, summing to 50 s.", "r²SCAN relaxation (6 atoms, 480 k-points, 6 steps): 15 s on 4 vCPUs (AMD EPYC).", "r²SCAN single point with band energies (6 atoms, 576 k-points, bands at 428 k-points): 15 s on 16 vCPUs (Intel Xeon).", "Together these used 28 vCPU-minutes."]}}